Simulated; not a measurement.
{"formula": "ZrTa2Ru3", "space_group": "P4/mmm", "property": "relaxed structure and formation energy", "method": {"name": "r²SCAN", "program": "dft", "known_error": "On alloys and other crystals with few anions or none in our tests, it missed measured formation enthalpies by 0.05 eV per atom and volumes by 1.5% on average. Its competing phases and elements may have used any of our builds. Put on one zero, their energies agreed within 0.13 meV per atom in nine of ten, but about one magnetic run in fifty ended in another state."}, "notes": ["A learned potential took the relaxation's first steps, and DFT finished it. No distortion of lower symmetry was looked for, except any that an order of spins or orbitals brings, so the crystal may be unstable against one.", "The values with spin–orbit coupling rest on a further run, with no atom moved and the spins started along c. All the others leave it out.", "The hull is built from a list of measured and predicted phases of these elements, in the same method. Most of those were relaxed by a learned potential and then loosely by DFT, which in a few left the potential's cell as it was.", "In our tests the cohesive energies of 22 transition metals missed by 0.4 eV per atom on average, and a compound carries its elements' errors in proportion.", "The states at the Fermi level are averaged over about 0.1 eV.", "A label such as Ru1 counts that element's sites, in the structure's order.", "The formation energy is relative to ω-Zr (lower in r²SCAN than its usual form), bcc Ta and hcp Ru.", "Our list of phases has no other structure of this formula, so none was compared."], "caution": "Some of these results are doubtful; see the notes after them.", "values": {"formation_energy_eV_per_atom": -0.479, "energy_above_hull_meV_per_atom": 46, "cohesive_energy_eV_per_atom": 7.23, "band_gap_eV": 0.0, "states_at_fermi_level_per_eV_per_atom": 0.65, "unenhanced_sommerfeld_coefficient_mJ_per_K2_per_mol_of_atoms": 1.54, "density_g_per_cm3": 12.76, "volume_Å3_per_atom": 16.4, "magnetic_order": "antiferromagnetic", "kind_of_order_is_decided_in_this_method": true, "net_moment_μB_per_formula_unit": 0.0, "formation_energy_with_spin_orbit_eV_per_atom": -0.487, "band_gap_with_spin_orbit_eV": 0.0, "states_at_fermi_level_with_spin_orbit_per_eV_per_atom": 0.65, "dimensions_of_bonding": 3, "is_polar": false, "nearest_neighbours_Å": {"Ta–Ru": 2.65, "Zr–Ru": 2.94}, "neighbours": {"Zr": "8 Ru at 2.94 Å, 4 Zr at 3.11 Å and 2 Ta at 3.42 Å", "Ta": "8 Ru (4 at 2.65 and 4 at 2.76 Å), 5 Ta (4 at 3.11 and 1 at 3.31 Å) and 1 Zr at 3.42 Å", "Ru1": "8 Ta at 2.76 Å and 6 Ru (4 at 3.11 and 2 at 3.13 Å)", "Ru2": "4 Ta at 2.65 Å, 4 Zr at 2.94 Å and 5 Ru (4 at 3.11 and 1 at 3.13 Å)"}, "lowest_mixture_of_other_formulas": [{"formula": "TaRu", "space_group": "P2/m", "share_of_atoms": 0.667, "formation_energy_eV_per_atom": -0.429, "structure_is_from": "our own calculations"}, {"formula": "ZrRu", "space_group": "Pm-3m", "share_of_atoms": 0.333, "formation_energy_eV_per_atom": -0.72, "structure_is_from": "the Materials Project"}], "energy_above_that_mixture_meV_per_atom": 46}, "structure": {"cell": {"a": 3.115, "c": 10.144}, "sites": [["Zr", "1a", 0, 0, 0], ["Ta", "2g", 0, 0, 0.3368], ["Ru", "1d", 0.5, 0.5, 0.5], ["Ru", "2h", 0.5, 0.5, 0.1914]], "relaxed_in": "r²SCAN", "before_relaxation": {"source": "a calculated one from the Alexandria database", "space_group": "P4/mmm", "cell": {"a": 3.123, "c": 10.231}, "sites": [["Zr", "1a", 0, 0, 0], ["Ta", "2g", 0, 0, 0.3364], ["Ru", "1d", 0.5, 0.5, 0.5], ["Ru", "2h", 0.5, 0.5, 0.188]]}}, "notes_on_the_results": {"notes": ["Only some starts reach its moments, and DFT often gives such a metal moments that the real one lacks, so this one's may not be real."]}, "run_times": {"relaxation_and_ground_state": ["The learned potential PET-MAD, first guess at the structure, which DFT may not use (6 atoms): 20 s on 4 vCPUs (AMD EPYC).", "r²SCAN single point, 21 runs: from 7 s (6 atoms, 324 k-points, light settings) to 96 s (12 atoms, 200 k-points, spin-polarised, light settings) on 4 vCPUs (AMD EPYC), summing to 9.4 min.", "r²SCAN single point (12 atoms, 484 k-points, spin-polarised): 14 s on 16 vCPUs (AMD EPYC).", "r²SCAN relaxation, 3 runs (5 steps): from 9 s (6 atoms, 864 k-points) to 28 s (12 atoms, 484 k-points, spin-polarised) on 16 vCPUs (AMD EPYC), summing to 48 s.", "r²SCAN relaxation (6 atoms, 392 k-points, 4 steps): 12 s on 4 vCPUs (AMD EPYC).", "r²SCAN single point with band energies (12 atoms, 484 k-points, bands at 126 k-points, spin-polarised): 29 s on 16 vCPUs (AMD EPYC).", "r²SCAN single point with density of states (12 atoms, 98 k-points, 784-point k-mesh for the density of states, spin-polarised): 14 s on 16 vCPUs (AMD EPYC).", "r²SCAN+SOC single point with density of states (12 atoms, 98 k-points, 784-point k-mesh for the density of states): 47 s on 16 vCPUs (AMD EPYC).", "Together these used 80 vCPU-minutes."]}}